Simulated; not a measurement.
{"formula": "SrIrPt", "space_group": "Imma", "property": "Mössbauer parameters", "of": {"nucleus": "193Ir"}, "method": {"name": "r²SCAN", "program": "dft", "known_error": "These runs use the DFT code's usual PAW data, as the ground state did."}, "notes": ["The hyperfine field rests on the calculated magnetic order, leaves out its orbital and dipolar parts, which can be as large, and isn't given as a value. It has hardly been tested at this nucleus, and may be several times off.", "Spin–orbit coupling is left out, which can move the gradients at and beside Ir and Pt. In our tests it moved some heavy elements' by next to nothing, and Bi's in Bi₂Se₃ by over half.", "The gradients are those of the magnetic state, whose order, uneven filling of the orbitals or slight distortion can give a site a gradient or an asymmetry that the structure's symmetry forbids."], "caution": "The crystal's structure or ground state is in some doubt; see the notes after the results.", "structure": {"cell": {"a": 5.369, "b": 5.525, "c": 7.844}, "sites": [["Sr", "4e", 0, 0.25, 0.6229], ["Ir", "4c", 0.25, 0.25, 0.25], ["Pt", "4a", 0, 0, 0]], "relaxed_in": "r²SCAN", "starting_structure": "a calculated one from the Alexandria database"}, "values": {"sites": {"Ir": {"isomer_shift_mm_per_s": 0.89, "quadrupole_splitting_mm_per_s": -2.61, "Vzz_1e21_V_per_m2": -16.9, "asymmetry": 0.03, "Vzz_axis": "at 44° to its shortest bond (to Ir)", "contact_hyperfine_field_T": null}}}, "ground_state": {"method": "r²SCAN", "program": "dft", "energy_above_hull_meV_per_atom": 23, "magnetic_order": "ferromagnetic", "kind_of_order_is_decided_in_this_method": false}, "notes_on_the_results": {"notes": ["The parameters are for atoms at rest. Velocities are for the γ ray of 73 keV. The splitting has the sign of eQVzz, for the ground level's tabulated quadrupole moment Q of +751 mb (Stone, IAEA, INDC(NDS)-0833, 2021).", "At Ir the calculation gives a contact hyperfine field of −7.2 T, counted as positive along the crystal's net spin moment.", "By Löwdin's projections in the DFT code, Ir's d orbitals hold 8.04 electrons, and dxy + dx²−y² − (dxz + dyz)/2 − dz² is +0.32, with z along the axis of Vzz. These counts move charge from anions to cations, so they compare only between sites with like neighbours, and to about 0.03 electron. A positive imbalance makes Vzz more positive, but uneven p orbitals, which aren't counted, often outweigh it.", "The isomer shift is against Ir metal, from the density at the nucleus by a straight line that is fitted to the measured shifts of 7 sites. So few sites make the known error itself unsure, and five of them are complex ions, which we calculated in salts of our own choice.", "The remaining notes are on the crystal's structure and ground state.", "The magnetic order is undecided, since the lowest states are too close to rank with confidence. DFT often gives a metal weak moments that the real one lacks, so this one's may not be real.", "The moments vanish in a run with spin–orbit coupling, so the magnetic order that is given may exist only without it."]}, "run_times": {"this_property": ["r²SCAN single point with electric field gradients (6 atoms, 15×15×15 k-mesh, spin-polarised): 45 s on 16 vCPUs (Intel Xeon).", "r²SCAN single point with electric field gradients on a coarser k-mesh as a check (6 atoms, 1,536 k-points, spin-polarised): 68 s on 4 vCPUs (Intel Xeon).", "r²SCAN single point (6 atoms, 9×9×9 k-mesh, spin-polarised): 84 s on 4 vCPUs (AMD EPYC).", "Together these used 22 vCPU-minutes."]}}